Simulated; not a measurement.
{"formula": "Ag2TiI6O18", "space_group": "R-3", "property": "spin–orbit splittings at the band edges", "method": {"name": "r²SCAN with spin–orbit coupling", "program": "dft", "known_error": "In our tests on 11 semiconductors with no atom heavier than tellurium, r²SCAN's split-off energies were typically 5% under the measured ones (in Carrier and Wei, arXiv:cond-mat/0403409), while its gaps are usually too narrow, and its spin splittings have had only one test against measurement (Sakano et al., arXiv:1205.3005)."}, "notes": ["The bands, and so the gap, were made self-consistent with spin–orbit coupling, with no atom moved.", "The crystal has an inversion, which with time reversal keeps every level twofold, so no band's spins are split.", "Coordinates of k are in the reciprocal axes of the conventional cell.", "The remaining notes are on the crystal's structure and ground state.", "r²SCAN puts Cu's and Ag's filled d levels too high, so such a compound's gap is typically 0.8 to 1.5 eV too narrow, and can close.", "With spin–orbit coupling a gap in r²SCAN is usually too narrow, so it needn't be nearer the real one than the gap without."], "structure": {"cell": {"a": 10.895, "c": 11.394}, "sites": [["Ag", "6c", 0, 0, 0.3159], ["Ti", "3a", 0, 0, 0], ["I", "18f", 0.005, 0.397, 0.7735], ["O", "18f", 0.0721, 0.5767, 0.3585], ["O", "18f", 0.0773, 0.5518, 0.112], ["O", "18f", 0.0818, 0.1675, 0.101]], "relaxed_in": "r²SCAN", "starting_structure": "a measured one from the Crystallography Open Database"}, "values": {"r²SCAN_gap_without_the_coupling_eV": 2.64, "r²SCAN_gap_with_the_coupling_eV": 2.47, "valence_top_at": "near k = (0, 1, 0.25)", "conduction_bottom_at": "zone-boundary point k = (0.5, 0.5, 0)", "valence_spin_splitting_meV": 0, "valence_spin_splitting_coefficient_α_eV_Å": 0, "conduction_spin_splitting_meV": 0, "conduction_spin_splitting_coefficient_α_eV_Å": 0}, "ground_state": {"method": "r²SCAN", "program": "dft", "energy_above_hull_meV_per_atom": 1, "magnetic_order": "none"}, "notes_on_the_results": {"notes": ["Without the coupling, neither edge is a threefold level that lies clear of the other bands, so no split-off energy is given."]}, "run_times": {"this_property": ["r²SCAN+SOC single point with band energies (27 atoms, 3×3×3 k-mesh, with a search for the band edges over many further k-points): 15 s on 16 vCPUs (AMD EPYC)."]}}